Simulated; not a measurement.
{"formula": "Cu2HfSeS2", "space_group": "C2/m", "property": "electric field gradients and quadrupole couplings", "method": {"name": "r²SCAN", "program": "dft", "known_error": "In our tests on 74 crystals, 83 quadrupole couplings of various elements lay typically 10% from the measured ones, and within 25% four times in five, though small ones can be far off."}, "notes": ["The gradients are for atoms at rest. Vzz is the tensor's principal value of largest size. A coupling is the size of eQVzz/h, for the isotope's tabulated quadrupole moment Q (Stone, IAEA, INDC(NDS)-0833, 2021). A site's number counts its element's sites in the structure's order.", "Spin–orbit coupling is left out, which can move the gradients at and beside Hf. In our tests it moved some heavy elements' by next to nothing, and Bi's in Bi₂Se₃ by over half.", "The remaining notes are on the crystal's structure and ground state.", "r²SCAN puts Cu's and Ag's filled d levels too high, so such a compound's gap is typically 0.6 to 1.1 eV too narrow, and can close."], "caution": "Some of these results are doubtful; see the notes after them.", "structure": {"cell": {"a": 18.673, "b": 3.763, "c": 6.684, "beta": 97.37}, "sites": [["Cu", "4i", 0.0465, 0, 0.1638], ["Cu", "4i", 0.297, 0, 0.5253], ["Hf", "4i", 0.3467, 0, 0.9536], ["Se", "4i", 0.0851, 0, 0.8224], ["S", "4i", 0.2439, 0, 0.211], ["S", "4i", 0.4124, 0, 0.663]], "relaxed_in": "r²SCAN", "starting_structure": "a calculated one from the Open Quantum Materials Database"}, "values": {"sites": {"Cu1": {"Vzz_1e21_V_per_m2": 4.07, "asymmetry": 0.41, "Vzz_axis": "at 86° to its shortest bond (to S)", "isotope": "63Cu", "quadrupole_coupling_size_MHz": 21.6, "highest_NQR_line_MHz": 11.1}, "Cu2": {"Vzz_1e21_V_per_m2": -6.95, "asymmetry": 0.0, "Vzz_axis": "towards a neighbouring S", "isotope": "63Cu", "quadrupole_coupling_size_MHz": 37.0, "highest_NQR_line_MHz": 18.5}, "Hf": {"Vzz_1e21_V_per_m2": -12.2, "asymmetry": 0.18, "isotope": "177Hf", "quadrupole_coupling_size_MHz": 992, "highest_NQR_line_MHz": 212}, "Se": {"Vzz_1e21_V_per_m2": 10.7, "asymmetry": 0.59}, "S1": {"Vzz_1e21_V_per_m2": -3.84, "asymmetry": 0.92, "isotope": "33S", "quadrupole_coupling_size_MHz": 6.44, "highest_NQR_line_MHz": 3.65}, "S2": {"Vzz_1e21_V_per_m2": -6.84, "asymmetry": 0.5, "isotope": "33S", "quadrupole_coupling_size_MHz": 11.5, "highest_NQR_line_MHz": 5.98}}}, "ground_state": {"method": "r²SCAN", "program": "dft", "energy_above_hull_meV_per_atom": 24, "magnetic_order": "none"}, "notes_on_the_results": {"notes": ["By Löwdin's projections, Cu1's d orbitals hold 9.74 electrons, and dxy + dx²−y² − (dxz + dyz)/2 − dz² is +0.05, with z along the axis of Vzz; Cu2's d orbitals hold 9.79 electrons, and dxy + dx²−y² − (dxz + dyz)/2 − dz² is +0.07, with z along the axis of Vzz. These counts move charge from anions to cations, so they compare only between sites with like neighbours, and to about 0.03 electron. A positive imbalance makes Vzz more positive, but uneven p orbitals, which aren't counted, often outweigh it.", "Where the asymmetry is near 1, Vzz's sign and axis say little."]}, "run_times": {"this_property": ["r²SCAN single point with electric field gradients (12 atoms, 200 k-points): 72 s on 4 vCPUs (Intel Xeon).", "r²SCAN single point (12 atoms, 200 k-points): 77 s on 4 vCPUs (Intel Xeon).", "Together these used 9.9 vCPU-minutes."]}}